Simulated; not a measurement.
{"material": "VPt on ZnO(10-10)", "family": "contacts to zinc oxide and gallium oxide", "design": {"semiconductor": "ZnO", "face": "(10-10)", "contact": "VPt"}, "name": "VPt on ZnO(10-10)", "semiconductor": "ZnO", "semiconductor_face": "(10-10)", "contact": "VPt", "contact_structure": "relaxed from COD 1538690", "contact_space_group": "P4/mmm", "spin": "none, so any magnetic order is left out", "terminating_element": null, "segregated_element": null, "method": "Periodic cells of alternating semiconductor and contact, each with two interfaces and its own orientation of the contact, which takes the strain. The learned potential PET-MAD chose each cell's endings and arrangement. Our DFT code then relaxed all but the semiconductor's middle in r²SCAN (PAW, 480 eV). A barrier joins r²SCAN's Fermi level to the bulk's HSE06 band edges through the electrostatic potential in that middle, with spin–orbit coupling in the valence edge. It and the interface energy are means of the cell's two interfaces. The interface energy is against the bulk semiconductor and the strained contact, whose strain energy is the learned potential's, at the chemical potentials given, which are in the middle of any range that is left free, and against the pure element for any added atoms. That with no reservoir has each cell at the potentials that favour it least, of those that the two crystals allow. A relaxation has settled once its forces are under 0.12 eV/Å and the next step promises under 0.03 eV, or once they are under 0.35 eV/Å and two steps have gained under 0.03 eV.", "check_against_measurements": {"summary": "This method failed its comparison with measurements on such contacts. Against published electron barriers of 28 contacts on ZnO and β-Ga₂O₃, it was 0.57 eV off (root mean square), and 0.28 eV too low on average. The difference between two contacts was 0.75 eV off, which is worse than the 0.25 eV of predicting none, as it makes barriers vary with the metal far more than measured ones do. Compounds and interface energies are unchecked. That comparison came before the search was made to favour stoichiometric faces, and a rerun of most of its cases was still worse than predicting none. The calculated gaps of ZnO and β-Ga₂O₃ are only 2.50 and 4.19 eV, against a measured 3.35 (as quoted in Allen's thesis, University of Canterbury, 2008) and 4.88 (as quoted by Mock et al., Physical Review B 96, 245205, 2017), so hole barriers are probably too low. So these values are this method's, and aren't known to be a real contact's.", "properties": {}}, "notes": ["every interface is clean and at 0 K; the search lets the outer 3 to 4 Å of each crystal mix, which for a reactive metal can take up most or all of the contact, as that may be only 11 Å thick", "the search is short and can miss the lowest arrangement, and the barriers have no image lowering or band bending", "the k-mesh is shifted to leave out the zone's centre, so states at a band's very edge aren't sampled; a negative barrier means that the Fermi level lies in the band, and its size is rough", "VASP supplied the band edges' small steps from the k-mesh to the true extrema, and the spin–orbit shift", "in choosing the cells, any more or less O than a stoichiometric face has was priced at whichever end of the semiconductor's range of chemical potentials favours it least"], "caution": "Some of these results are doubtful; see the notes after them.", "electron_barrier_eV": -0.06, "hole_barrier_eV": 2.56, "hse06_band_gap_eV": 2.5, "interface_energy_J_per_m2": 1.19, "interface_energy_with_no_reservoir_J_per_m2": 1.38, "values_are": "means over the cells", "cells_without_a_result": 0, "barrier_standard_error_eV": 0.16, "barrier_standard_error_is": "from the 0.27 eV by which such a contact's cells usually scatter", "chemical_potentials_against_the_elements_eV": {"Zn": -1.64, "O": -1.64, "V": -0.62, "Pt": -0.62}, "cells": [{"contact_face": "(101)", "contact_strains_percent": [2.9, -2.7], "area_angstrom2": 50.8, "formula": "O49Pt24V24Zn48", "electron_barrier_eV": -0.1, "hole_barrier_eV": 2.6, "interface_energy_J_per_m2": 0.99, "rough_electron_barriers_at_the_semiconductors_upper_and_lower_faces_from_the_field_in_its_middle_eV": [0.01, -0.21], "k_mesh": [6, 4, 1], "largest_force_eV_per_angstrom": 0.097, "relaxation_settled": true, "thickest_mixed_layer_angstrom": 2.0, "contact_atoms": 48, "contact_atoms_over_3.6_angstrom_from_the_semiconductors": 27, "structure_from_the_learned_potential": {"lattice_angstrom": [[0.0, 5.226, 0.0], [-9.716, 0.0, 0.0], [4.474, -1.687, 36.427]], "species": ["Pt", "Pt", "V", "V", "V", "Pt", "Pt", "V", "Pt", "Pt", "Pt", "Pt", "V", "V", "Zn", "Pt", "O", "O", "V", "V", "Zn", "Zn", "Zn", "O", "O", "O", "O", "O", "O", "Zn", "Zn", "Zn", "Zn", "Zn", "O", "Zn", "O", "O", "Zn", "O", "Zn", "O", "Zn", "O", "Zn", "O", "Zn", "O", "Zn", "O", "Zn", "O", "Zn", "O", "Zn", "O", "Zn", "O", "Zn", "O", "Zn", "O", "Zn", "O", "Zn", "O", "Zn", "O", "Zn", "O", "Zn", "O", "Zn", "O", "Zn", "O", "Zn", "O", "Zn", "O", "Zn", "O", "Zn", "O", "Zn", "O", "Zn", "Zn", "Zn", "O", "O", "O", "Zn", "O", "Zn", "O", "Zn", "O", "O", "Zn", "Zn", "Zn", "O", "O", "Zn", "Zn", "O", "O", "O", "Zn", "O", "O", "V", "Zn", "Zn", "Pt", "V", "V", "V", "Pt", "Pt", "Pt", "V", "Pt", "Pt", "Pt", "V", "V", "V", "V", "V", "V", "V", "Pt", "Pt", "Pt", "Pt", "V", "V", "V", "V", "Pt", "Pt", "Pt", "Pt"], "cartesian_positions_angstrom": [[-7.913, 4.943, -14.399], [-7.891, 2.339, -14.389], [-0.657, 1.104, -14.324], [-5.464, 1.048, -14.326], [-5.481, 3.643, -14.31], [-2.975, 4.979, -14.319], [-2.995, 2.383, -14.277], [-0.62, 3.666, -14.272], [-8.924, 1.038, -12.178], [-6.368, 4.95, -12.193], [-3.945, 1.042, -12.093], [-6.396, 2.34, -12.119], [-8.704, 3.571, -12.118], [-4.094, 3.596, -12.07], [-1.569, 5.116, -11.994], [-1.563, 2.578, -11.841], [-8.45, 3.705, -10.117], [-4.466, 3.71, -10.058], [-8.143, 0.218, -10.02], [-4.857, 0.198, -10.009], [-6.452, 2.81, -9.591], [-0.381, 2.702, -9.496], [-2.832, 2.688, -9.486], [-6.509, 0.603, -9.185], [-9.357, 0.9, -9.015], [-3.684, 0.943, -8.99], [-6.475, 3.194, -7.664], [-0.044, 3.262, -7.546], [-3.183, 3.269, -7.529], [-3.248, 5.194, -7.31], [-0.009, 5.188, -7.309], [-6.488, 5.126, -7.253], [-8.119, 2.593, -6.634], [-4.83, 2.593, -6.634], [-1.627, 0.652, -6.505], [-1.614, 2.626, -6.53], [-4.889, 0.622, -6.458], [-8.087, 0.623, -6.463], [-4.858, -0.03, -4.596], [-4.861, 3.222, -4.743], [-1.62, 0.001, -4.619], [-1.618, 3.254, -4.678], [-8.097, -0.027, -4.598], [-8.093, 3.223, -4.744], [-6.478, 2.62, -3.74], [-6.478, 0.64, -3.74], [-3.239, 2.62, -3.74], [-3.239, 0.64, -3.74], [0.0, 2.62, -3.74], [0.0, 0.64, -3.74], [-3.239, 0.008, -1.87], [-3.239, 3.253, -1.87], [0.0, 0.008, -1.87], [0.0, 3.253, -1.87], [-6.478, 0.008, -1.87], [-6.478, 3.253, -1.87], [-4.858, 2.62, -0.935], [-4.858, 0.64, -0.935], [-1.619, 2.62, -0.935], [-1.619, 0.64, -0.935], [-8.097, 2.62, -0.935], [-8.097, 0.64, -0.935], [-1.619, 0.008, 0.935], [-1.619, 3.253, 0.935], [-8.097, 0.008, 0.935], [-8.097, 3.253, 0.935], [-4.858, 0.008, 0.935], [-4.858, 3.253, 0.935], [-3.239, 2.62, 1.87], [-3.239, 0.64, 1.87], [0.0, 2.62, 1.87], [0.0, 0.64, 1.87], [-6.478, 2.62, 1.87], [-6.478, 0.64, 1.87], [0.0, 0.008, 3.74], [0.0, 3.253, 3.74], [-6.478, 0.008, 3.74], [-6.478, 3.253, 3.74], [-3.239, 0.008, 3.74], [-3.239, 3.253, 3.74], [-1.623, 2.619, 4.648], [-1.616, 0.641, 4.672], [-8.089, 2.613, 4.652], [-8.098, 0.631, 4.695], [-4.86, 2.617, 4.648], [-4.863, 0.638, 4.677], [-4.885, 5.216, 6.52], [-1.622, 5.225, 6.517], [-8.089, 5.209, 6.544], [-4.878, 3.24, 6.53], [-1.629, 3.243, 6.54], [-8.042, 3.227, 6.546], [-9.696, 2.604, 7.357], [-3.252, 0.626, 7.425], [-3.27, 2.601, 7.436], [-9.714, 0.63, 7.485], [-6.438, 2.578, 7.498], [-6.49, 0.594, 7.541], [-9.638, 3.287, 9.243], [-3.268, 5.212, 9.269], [-0.118, 5.255, 9.338], [-6.379, 5.132, 9.357], [-3.318, 3.238, 9.315], [-6.378, 3.156, 9.424], [-1.608, 2.711, 9.979], [-8.066, 2.588, 10.115], [-1.702, 0.752, 10.19], [-4.826, 0.527, 10.3], [-8.13, 0.602, 10.33], [-4.78, 2.531, 10.578], [-1.307, 3.128, 11.93], [-8.18, 3.39, 11.986], [-8.223, 5.235, 12.065], [-2.34, 1.161, 12.112], [-4.533, 4.983, 12.149], [-4.344, 2.553, 13.146], [-9.621, 2.925, 13.236], [-2.193, 3.953, 13.316], [-6.746, 3.303, 13.315], [-6.433, 0.771, 13.399], [-0.361, 0.484, 13.499], [-3.222, 0.681, 15.331], [-5.631, 4.521, 15.442], [-8.14, 3.308, 15.434], [-8.182, 0.691, 15.526], [-3.26, 3.282, 15.54], [-0.807, 2.04, 15.58], [-5.605, 2.024, 15.549], [-0.784, 4.475, 15.643], [-8.942, 4.594, 17.726], [-4.11, 4.613, 17.647], [-8.956, 1.993, 17.709], [-4.11, 1.967, 17.703], [-1.689, 0.669, 17.686], [-6.518, 0.678, 17.661], [-1.708, 3.278, 17.752], [-6.538, 3.296, 17.663], [-7.451, 4.597, 19.88], [-2.61, 4.594, 19.847], [-7.442, 1.991, 19.908], [-2.591, 1.975, 19.912], [-0.145, 0.672, 19.928], [-5.052, 0.68, 19.916], [-0.156, 3.286, 19.941], [-5.045, 3.295, 19.896]]}, "structure_relaxed_in_r2scan": {"lattice_angstrom": [[0.0, 5.226, 0.0], [-9.716, 0.0, 0.0], [4.416, -1.687, 36.43]], "species": ["Pt", "Pt", "V", "V", "V", "Pt", "Pt", "V", "Pt", "Pt", "Pt", "Pt", "V", "V", "Zn", "Pt", "O", "O", "V", "V", "Zn", "Zn", "Zn", "O", "O", "O", "O", "O", "O", "Zn", "Zn", "Zn", "Zn", "Zn", "O", "Zn", "O", "O", "Zn", "O", "Zn", "O", "Zn", "O", "Zn", "O", "Zn", "O", "Zn", "O", "Zn", "O", "Zn", "O", "Zn", "O", "Zn", "O", "Zn", "O", "Zn", "O", "Zn", "O", "Zn", "O", "Zn", "O", "Zn", "O", "Zn", "O", "Zn", "O", "Zn", "O", "Zn", "O", "Zn", "O", "Zn", "O", "Zn", "O", "Zn", "O", "Zn", "Zn", "Zn", "O", "O", "O", "Zn", "O", "Zn", "O", "Zn", "O", "O", "Zn", "Zn", "Zn", "O", "O", "Zn", "Zn", "O", "O", "O", "Zn", "O", "O", "V", "Zn", "Zn", "Pt", "V", "V", "V", "Pt", "Pt", "Pt", "V", "Pt", "Pt", "Pt", "V", "V", "V", "V", "V", "V", "V", "Pt", "Pt", "Pt", "Pt", "V", "V", "V", "V", "Pt", "Pt", "Pt", "Pt"], "cartesian_positions_angstrom": [[-7.846, 4.939, -14.422], [-7.842, 2.327, -14.39], [-0.601, 1.059, -14.336], [-5.411, 1.008, -14.314], [-5.396, 3.623, -14.245], [-2.911, 4.95, -14.339], [-2.942, 2.353, -14.283], [-0.545, 3.65, -14.257], [-8.918, 1.014, -12.208], [-6.379, 4.916, -12.182], [-3.921, 1.013, -12.14], [-6.399, 2.308, -12.064], [-8.707, 3.543, -12.119], [-4.053, 3.574, -12.08], [-1.549, 5.09, -11.997], [-1.569, 2.541, -11.836], [-8.516, 3.78, -10.106], [-4.375, 3.811, -10.066], [-8.167, 0.259, -10.035], [-4.874, 0.243, -10.08], [-6.443, 2.827, -9.608], [-0.401, 2.726, -9.514], [-2.832, 2.69, -9.491], [-6.545, 0.56, -9.181], [-9.371, 0.94, -9.014], [-3.788, 1.034, -8.969], [-6.473, 3.198, -7.663], [-0.043, 3.283, -7.538], [-3.183, 3.309, -7.517], [-3.267, 5.232, -7.362], [-0.019, 5.207, -7.33], [-6.49, 5.147, -7.279], [-8.116, 2.601, -6.65], [-4.826, 2.601, -6.653], [-1.641, 0.674, -6.513], [-1.617, 2.653, -6.539], [-4.899, 0.634, -6.447], [-8.094, 0.632, -6.46], [-4.859, -0.03, -4.612], [-4.86, 3.221, -4.732], [-1.622, 0.009, -4.645], [-1.617, 3.26, -4.664], [-8.095, -0.025, -4.615], [-8.094, 3.224, -4.736], [-6.478, 2.62, -3.74], [-6.478, 0.64, -3.74], [-3.239, 2.62, -3.74], [-3.239, 0.64, -3.74], [0.0, 2.62, -3.74], [0.0, 0.64, -3.74], [-3.239, 0.008, -1.87], [-3.239, 3.253, -1.87], [0.0, 0.008, -1.87], [0.0, 3.253, -1.87], [-6.478, 0.008, -1.87], [-6.478, 3.253, -1.87], [-4.858, 2.62, -0.935], [-4.858, 0.64, -0.935], [-1.619, 2.62, -0.935], [-1.619, 0.64, -0.935], [-8.097, 2.62, -0.935], [-8.097, 0.64, -0.935], [-1.619, 0.008, 0.935], [-1.619, 3.253, 0.935], [-8.097, 0.008, 0.935], [-8.097, 3.253, 0.935], [-4.858, 0.008, 0.935], [-4.858, 3.253, 0.935], [-3.239, 2.62, 1.87], [-3.239, 0.64, 1.87], [0.0, 2.62, 1.87], [0.0, 0.64, 1.87], [-6.478, 2.62, 1.87], [-6.478, 0.64, 1.87], [0.0, 0.008, 3.74], [0.0, 3.253, 3.74], [-6.478, 0.008, 3.74], [-6.478, 3.253, 3.74], [-3.239, 0.008, 3.74], [-3.239, 3.253, 3.74], [-1.622, 2.623, 4.667], [-1.614, 0.645, 4.664], [-8.09, 2.618, 4.67], [-8.098, 0.636, 4.683], [-4.862, 2.618, 4.663], [-4.864, 0.641, 4.663], [-4.887, 5.231, 6.526], [-1.606, 5.245, 6.531], [-8.093, 5.224, 6.549], [-4.881, 3.255, 6.526], [-1.612, 3.262, 6.541], [-8.047, 3.245, 6.546], [-9.689, 2.628, 7.409], [-3.249, 0.653, 7.39], [-3.264, 2.623, 7.446], [-9.702, 0.652, 7.495], [-6.44, 2.604, 7.524], [-6.495, 0.621, 7.52], [-9.614, 3.322, 9.279], [-3.256, 5.255, 9.258], [-0.083, 5.291, 9.379], [-6.404, 5.171, 9.362], [-3.3, 3.282, 9.295], [-6.396, 3.198, 9.423], [-1.604, 2.752, 10.013], [-8.053, 2.617, 10.198], [-1.691, 0.796, 10.152], [-4.833, 0.596, 10.228], [-8.102, 0.628, 10.384], [-4.772, 2.572, 10.558], [-1.319, 3.059, 11.976], [-8.146, 3.443, 12.057], [-8.145, 5.285, 12.151], [-2.34, 1.153, 12.133], [-4.492, 4.987, 12.064], [-4.372, 2.615, 13.087], [-9.63, 2.891, 13.265], [-2.204, 3.982, 13.309], [-6.78, 3.262, 13.445], [-6.296, 0.747, 13.433], [-0.344, 0.472, 13.471], [-3.232, 0.649, 15.302], [-5.696, 4.428, 15.42], [-8.212, 3.265, 15.527], [-8.212, 0.65, 15.505], [-3.278, 3.259, 15.505], [-0.835, 2.005, 15.558], [-5.591, 1.992, 15.579], [-0.797, 4.47, 15.629], [-8.985, 4.573, 17.726], [-4.112, 4.592, 17.63], [-8.962, 1.957, 17.708], [-4.122, 1.944, 17.718], [-1.708, 0.649, 17.7], [-6.55, 0.64, 17.658], [-1.718, 3.253, 17.74], [-6.55, 3.258, 17.682], [-7.476, 4.556, 19.866], [-2.629, 4.569, 19.822], [-7.459, 1.958, 19.92], [-2.627, 1.955, 19.918], [-0.158, 0.644, 19.933], [-5.054, 0.653, 19.894], [-0.193, 3.255, 19.945], [-5.053, 3.271, 19.888]]}}, {"contact_face": "(001)", "contact_strains_percent": [2.7, -2.1], "area_angstrom2": 50.8, "formula": "O48Pt28V25Zn48", "electron_barrier_eV": -0.06, "hole_barrier_eV": 2.56, "interface_energy_J_per_m2": 1.39, "k_mesh": [4, 4, 1], "largest_force_eV_per_angstrom": 0.115, "relaxation_settled": true, "thickest_mixed_layer_angstrom": 0.6, "contact_atoms": 53, "contact_atoms_over_3.6_angstrom_from_the_semiconductors": 34, "structure_from_the_learned_potential": {"lattice_angstrom": [[3.239, 5.226, 0.0], [-6.478, 5.226, 0.0], [3.057, -0.284, 37.519]], "species": ["V", "V", "V", "V", "V", "V", "V", "Pt", "Pt", "Pt", "Pt", "Pt", "Pt", "Pt", "Zn", "Zn", "Zn", "V", "O", "O", "O", "O", "O", "O", "Zn", "Zn", "Zn", "Zn", "O", "Zn", "O", "Zn", "O", "O", "O", "O", "Zn", "Zn", "Zn", "Zn", "O", "Zn", "O", "Zn", "O", "Zn", "O", "Zn", "O", "Zn", "O", "Zn", "O", "Zn", "O", "Zn", "O", "Zn", "O", "Zn", "O", "Zn", "O", "Zn", "O", "Zn", "O", "Zn", "O", "Zn", "O", "Zn", "O", "Zn", "O", "Zn", "O", "Zn", "O", "Zn", "O", "Zn", "O", "Zn", "O", "Zn", "O", "Zn", "Zn", "Zn", "O", "O", "O", "O", "O", "O", "Zn", "Zn", "Zn", "Zn", "Zn", "Zn", "O", "O", "O", "O", "O", "O", "Zn", "V", "V", "Zn", "V", "Zn", "Pt", "Pt", "Pt", "Pt", "Pt", "Pt", "Pt", "V", "V", "V", "V", "V", "V", "V", "Pt", "Pt", "Pt", "Pt", "Pt", "Pt", "Pt", "V", "V", "V", "V", "V", "V", "V", "Pt", "Pt", "Pt", "Pt", "Pt", "Pt", "Pt"], "cartesian_positions_angstrom": [[-2.196, 1.858, -14.702], [0.177, 3.295, -14.704], [2.528, 4.783, -14.701], [-1.324, 5.555, -14.663], [-3.556, 4.105, -14.662], [-4.885, 6.292, -14.639], [-2.637, 7.79, -14.638], [0.642, 5.185, -12.977], [-0.332, 1.441, -12.922], [-1.68, 3.685, -12.891], [-0.756, 7.428, -12.888], [-4.46, 8.18, -12.862], [-5.382, 4.457, -12.789], [-3.08, 5.898, -12.584], [-0.941, 5.592, -11.04], [-5.164, 6.44, -10.923], [1.858, 5.063, -10.66], [-3.37, 4.374, -10.44], [1.621, 3.11, -10.133], [-1.89, 3.522, -10.008], [-1.389, 8.468, -9.979], [-0.088, 0.784, -9.487], [0.136, 5.641, -9.421], [-3.419, 5.756, -9.338], [-3.157, 7.854, -9.368], [-0.139, 2.793, -9.313], [0.112, 7.45, -8.953], [-6.465, 5.266, -7.638], [-3.21, 8.475, -7.517], [0.0, 5.144, -7.445], [-0.032, 3.197, -7.422], [-3.259, 5.151, -7.389], [-3.218, 3.184, -7.318], [1.637, 5.797, -6.582], [-1.627, 5.837, -6.575], [-4.882, 5.845, -6.58], [-4.825, 7.833, -6.565], [-1.676, 7.823, -6.48], [-1.578, 2.531, -6.418], [-1.618, 5.242, -4.651], [-1.617, 3.269, -4.637], [-4.867, 5.249, -4.672], [-1.622, 8.488, -4.661], [1.626, 5.209, -4.664], [1.622, 3.231, -4.702], [-3.239, 2.62, -3.74], [0.0, 5.866, -3.74], [-3.239, 7.846, -3.74], [-3.239, 5.866, -3.74], [0.0, 2.62, -3.74], [0.0, 0.64, -3.74], [0.0, 5.233, -1.87], [0.0, 3.253, -1.87], [-3.239, 5.233, -1.87], [-3.239, 3.253, -1.87], [0.0, 0.008, -1.87], [-3.239, 8.479, -1.87], [-1.619, 2.62, -0.935], [1.619, 5.866, -0.935], [-1.619, 7.846, -0.935], [-1.619, 5.866, -0.935], [1.619, 2.62, -0.935], [-4.858, 5.866, -0.935], [1.619, 5.233, 0.935], [1.619, 3.253, 0.935], [-1.619, 5.233, 0.935], [-1.619, 3.253, 0.935], [-4.858, 5.233, 0.935], [-1.619, 8.479, 0.935], [0.0, 2.62, 1.87], [0.0, 0.64, 1.87], [-3.239, 2.62, 1.87], [0.0, 5.866, 1.87], [-3.239, 7.846, 1.87], [-3.239, 5.866, 1.87], [0.0, 0.008, 3.74], [-3.239, 8.479, 3.74], [0.0, 5.233, 3.74], [0.0, 3.253, 3.74], [-3.239, 5.233, 3.74], [-3.239, 3.253, 3.74], [1.617, 2.637, 4.671], [-4.859, 5.888, 4.628], [-1.623, 2.638, 4.699], [1.619, 5.883, 4.643], [-1.612, 7.843, 4.677], [-1.619, 5.864, 4.65], [-4.846, 5.174, 6.42], [-1.61, 5.165, 6.458], [1.592, 5.224, 6.458], [-1.576, 8.443, 6.599], [1.6, 3.239, 6.605], [-1.629, 3.192, 6.655], [-3.245, 5.903, 7.286], [0.02, 0.593, 7.334], [-0.022, 5.812, 7.395], [-3.222, 7.851, 7.459], [0.005, 2.546, 7.528], [-0.02, 7.786, 7.685], [-3.22, 5.264, 9.048], [-3.299, 10.337, 9.107], [0.073, 4.984, 9.146], [-3.237, 8.381, 9.435], [-3.203, 3.382, 9.505], [0.12, 3.043, 9.642], [1.584, 5.979, 9.814], [-1.525, 5.838, 9.869], [-4.923, 5.79, 10.031], [-1.813, 2.663, 10.675], [0.942, 2.023, 10.98], [-3.322, 8.154, 11.197], [-4.147, 4.262, 11.281], [-1.84, 6.072, 11.55], [1.706, 5.236, 11.55], [-2.332, 4.144, 13.124], [-0.907, 1.949, 13.124], [-3.766, 6.392, 13.141], [-2.789, 10.113, 13.158], [-1.422, 7.878, 13.21], [1.351, 3.395, 13.219], [-0.046, 5.651, 13.304], [-1.928, 6.002, 15.107], [-3.272, 8.255, 15.075], [1.894, 5.308, 15.087], [0.45, 7.503, 15.092], [-4.182, 4.545, 15.086], [-5.59, 6.782, 15.092], [-0.516, 3.771, 15.087], [-2.342, 4.155, 17.034], [-3.73, 6.396, 17.038], [1.364, 3.414, 17.027], [-0.024, 5.65, 17.014], [-1.414, 7.889, 17.025], [-2.8, 10.128, 17.028], [-0.949, 1.919, 17.035], [-1.886, 6.018, 18.964], [-3.268, 8.263, 18.969], [1.829, 5.277, 18.968], [0.436, 7.515, 18.963], [-4.198, 4.528, 18.971], [-5.579, 6.764, 18.975], [-0.487, 3.78, 18.964], [-2.335, 4.157, 20.899], [-3.724, 6.396, 20.913], [1.359, 3.412, 20.901], [-0.028, 5.651, 20.885], [-1.41, 7.888, 20.899], [-2.806, 10.129, 20.917], [-0.957, 1.917, 20.909]]}, "structure_relaxed_in_r2scan": {"lattice_angstrom": [[3.239, 5.226, 0.0], [-6.478, 5.226, 0.0], [3.068, -0.3, 37.509]], "species": ["V", "V", "V", "V", "V", "V", "V", "Pt", "Pt", "Pt", "Pt", "Pt", "Pt", "Pt", "Zn", "Zn", "Zn", "V", "O", "O", "O", "O", "O", "O", "Zn", "Zn", "Zn", "Zn", "O", "Zn", "O", "Zn", "O", "O", "O", "O", "Zn", "Zn", "Zn", "Zn", "O", "Zn", "O", "Zn", "O", "Zn", "O", "Zn", "O", "Zn", "O", "Zn", "O", "Zn", "O", "Zn", "O", "Zn", "O", "Zn", "O", "Zn", "O", "Zn", "O", "Zn", "O", "Zn", "O", "Zn", "O", "Zn", "O", "Zn", "O", "Zn", "O", "Zn", "O", "Zn", "O", "Zn", "O", "Zn", "O", "Zn", "O", "Zn", "Zn", "Zn", "O", "O", "O", "O", "O", "O", "Zn", "Zn", "Zn", "Zn", "Zn", "Zn", "O", "O", "O", "O", "O", "O", "Zn", "V", "V", "Zn", "V", "Zn", "Pt", "Pt", "Pt", "Pt", "Pt", "Pt", "Pt", "V", "V", "V", "V", "V", "V", "V", "Pt", "Pt", "Pt", "Pt", "Pt", "Pt", "Pt", "V", "V", "V", "V", "V", "V", "V", "Pt", "Pt", "Pt", "Pt", "Pt", "Pt", "Pt"], "cartesian_positions_angstrom": [[-2.204, 1.842, -14.686], [0.141, 3.354, -14.681], [2.469, 4.826, -14.691], [-1.294, 5.557, -14.66], [-3.532, 4.115, -14.653], [-4.934, 6.337, -14.645], [-2.664, 7.792, -14.639], [0.62, 5.204, -12.911], [-0.347, 1.476, -12.886], [-1.742, 3.69, -12.796], [-0.793, 7.458, -12.863], [-4.478, 8.204, -12.843], [-5.402, 4.471, -12.813], [-3.109, 5.925, -12.659], [-0.983, 5.667, -11.004], [-5.161, 6.42, -10.93], [1.803, 5.153, -10.62], [-3.365, 4.396, -10.511], [1.646, 3.135, -10.159], [-1.861, 3.528, -10.041], [-1.397, 8.508, -9.981], [-0.074, 0.812, -9.468], [0.106, 5.688, -9.362], [-3.343, 5.787, -9.359], [-3.147, 7.859, -9.38], [-0.119, 2.83, -9.341], [0.127, 7.52, -8.987], [-6.458, 5.277, -7.65], [-3.209, 8.493, -7.51], [-0.005, 5.166, -7.444], [-0.024, 3.215, -7.42], [-3.247, 5.182, -7.449], [-3.209, 3.217, -7.308], [1.646, 5.81, -6.564], [-1.631, 5.864, -6.559], [-4.87, 5.857, -6.581], [-4.823, 7.843, -6.58], [-1.662, 7.85, -6.492], [-1.574, 2.547, -6.434], [-1.621, 5.243, -4.671], [-1.615, 3.268, -4.626], [-4.865, 5.254, -4.695], [-1.624, 8.494, -4.646], [1.628, 5.208, -4.678], [1.622, 3.229, -4.692], [-3.239, 2.62, -3.74], [0.0, 5.866, -3.74], [-3.239, 7.846, -3.74], [-3.239, 5.866, -3.74], [0.0, 2.62, -3.74], [0.0, 0.64, -3.74], [0.0, 5.233, -1.87], [0.0, 3.253, -1.87], [-3.239, 5.233, -1.87], [-3.239, 3.253, -1.87], [0.0, 0.008, -1.87], [-3.239, 8.479, -1.87], [-1.619, 2.62, -0.935], [1.619, 5.866, -0.935], [-1.619, 7.846, -0.935], [-1.619, 5.866, -0.935], [1.619, 2.62, -0.935], [-4.858, 5.866, -0.935], [1.619, 5.233, 0.935], [1.619, 3.253, 0.935], [-1.619, 5.233, 0.935], [-1.619, 3.253, 0.935], [-4.858, 5.233, 0.935], [-1.619, 8.479, 0.935], [0.0, 2.62, 1.87], [0.0, 0.64, 1.87], [-3.239, 2.62, 1.87], [0.0, 5.866, 1.87], [-3.239, 7.846, 1.87], [-3.239, 5.866, 1.87], [0.0, 0.008, 3.74], [-3.239, 8.479, 3.74], [0.0, 5.233, 3.74], [0.0, 3.253, 3.74], [-3.239, 5.233, 3.74], [-3.239, 3.253, 3.74], [1.616, 2.638, 4.696], [-4.859, 5.891, 4.614], [-1.622, 2.636, 4.716], [1.618, 5.884, 4.63], [-1.611, 7.84, 4.694], [-1.62, 5.865, 4.638], [-4.844, 5.192, 6.432], [-1.618, 5.176, 6.471], [1.594, 5.237, 6.469], [-1.575, 8.459, 6.583], [1.602, 3.253, 6.601], [-1.619, 3.204, 6.632], [-3.246, 5.925, 7.285], [0.019, 0.615, 7.321], [-0.024, 5.832, 7.375], [-3.217, 7.871, 7.484], [0.004, 2.565, 7.564], [-0.013, 7.795, 7.689], [-3.245, 5.287, 9.071], [-3.294, 10.393, 9.128], [0.064, 5.052, 9.17], [-3.178, 8.446, 9.407], [-3.18, 3.409, 9.45], [0.14, 3.119, 9.568], [1.586, 6.037, 9.807], [-1.547, 5.903, 9.853], [-4.931, 5.9, 10.003], [-1.914, 2.689, 10.75], [0.898, 2.141, 10.939], [-3.312, 8.149, 11.157], [-4.218, 4.365, 11.352], [-1.794, 6.059, 11.554], [1.742, 5.202, 11.532], [-2.355, 4.153, 13.152], [-0.914, 1.95, 13.092], [-3.785, 6.399, 13.13], [-2.806, 10.102, 13.212], [-1.43, 7.875, 13.236], [1.335, 3.393, 13.234], [-0.038, 5.656, 13.282], [-1.925, 5.998, 15.087], [-3.287, 8.263, 15.08], [1.888, 5.319, 15.097], [0.44, 7.497, 15.1], [-4.187, 4.551, 15.097], [-5.597, 6.787, 15.09], [-0.532, 3.766, 15.077], [-2.351, 4.156, 17.033], [-3.743, 6.397, 17.017], [1.355, 3.418, 17.023], [-0.033, 5.652, 17.019], [-1.424, 7.891, 17.005], [-2.812, 10.129, 17.04], [-0.956, 1.921, 17.029], [-1.885, 6.027, 18.961], [-3.272, 8.257, 18.96], [1.808, 5.285, 18.97], [0.424, 7.514, 18.97], [-4.19, 4.532, 18.968], [-5.59, 6.776, 18.969], [-0.495, 3.789, 18.968], [-2.34, 4.165, 20.913], [-3.738, 6.397, 20.908], [1.349, 3.414, 20.898], [-0.036, 5.655, 20.916], [-1.416, 7.896, 20.901], [-2.814, 10.132, 20.891], [-0.968, 1.919, 20.915]]}}, {"contact_face": "(101)", "contact_strains_percent": [4.1, -3.9], "area_angstrom2": 50.8, "formula": "O54Pt23V23Zn54", "electron_barrier_eV": -0.01, "hole_barrier_eV": 2.51, "interface_energy_J_per_m2": 1.2, "rough_electron_barriers_at_the_semiconductors_upper_and_lower_faces_from_the_field_in_its_middle_eV": [0.25, -0.27], "k_mesh": [6, 4, 1], "largest_force_eV_per_angstrom": 0.116, "relaxation_settled": true, "thickest_mixed_layer_angstrom": 1.5, "contact_atoms": 46, "contact_atoms_over_3.6_angstrom_from_the_semiconductors": 27, "structure_from_the_learned_potential": {"lattice_angstrom": [[0.0, 5.226, 0.0], [-9.716, 0.0, 0.0], [-1.214, -0.938, 38.417]], "species": ["V", "V", "V", "V", "Pt", "Pt", "Pt", "Pt", "Pt", "Pt", "Pt", "Pt", "Zn", "V", "V", "Zn", "V", "O", "O", "O", "Zn", "O", "Zn", "O", "Zn", "Zn", "O", "O", "Zn", "O", "O", "Zn", "Zn", "O", "Zn", "O", "Zn", "O", "Zn", "O", "O", "O", "Zn", "Zn", "Zn", "Zn", "O", "Zn", "O", "Zn", "O", "Zn", "O", "Zn", "O", "Zn", "O", "Zn", "O", "Zn", "O", "Zn", "O", "Zn", "O", "Zn", "O", "Zn", "O", "Zn", "O", "Zn", "O", "Zn", "O", "Zn", "O", "Zn", "O", "Zn", "O", "Zn", "O", "Zn", "O", "Zn", "O", "Zn", "O", "Zn", "O", "Zn", "O", "Zn", "Zn", "Zn", "O", "O", "O", "O", "Zn", "O", "Zn", "O", "Zn", "Zn", "Zn", "O", "Zn", "O", "O", "O", "O", "Zn", "Zn", "O", "Zn", "Zn", "Zn", "O", "Zn", "O", "O", "V", "V", "Pt", "V", "V", "Pt", "Pt", "Pt", "Pt", "V", "Pt", "Pt", "V", "V", "V", "V", "V", "V", "V", "Pt", "Pt", "Pt", "Pt", "V", "V", "V", "V", "Pt", "Pt", "Pt", "Pt"], "cartesian_positions_angstrom": [[-1.832, 3.762, -16.075], [-4.544, 2.244, -15.958], [-9.262, 4.948, -15.994], [-6.81, 0.967, -15.994], [-6.786, 3.595, -15.966], [-4.249, 4.847, -15.936], [-9.17, 2.241, -15.893], [-1.961, 1.102, -15.73], [-3.193, 2.966, -13.921], [-0.494, 3.728, -13.854], [-7.772, 4.975, -13.798], [-6.402, 2.22, -13.702], [-5.303, 4.656, -13.639], [-2.561, 0.191, -13.392], [-0.292, 1.057, -13.345], [-8.32, 2.892, -12.221], [-4.679, 2.131, -12.184], [-4.212, 0.418, -12.098], [-8.673, 0.834, -12.06], [-1.579, 0.862, -11.91], [-1.759, 2.902, -11.869], [-4.811, 3.023, -10.539], [-8.16, 0.028, -10.335], [-8.118, 3.278, -10.303], [-4.809, 5.036, -10.251], [-1.588, 0.044, -10.1], [-1.65, 3.297, -10.027], [-6.444, 0.533, -9.481], [-6.529, 2.518, -9.443], [-3.29, 0.549, -9.275], [-9.678, 0.656, -9.251], [-9.666, 2.623, -9.26], [-3.258, 2.505, -9.236], [-6.462, 3.189, -7.607], [-6.48, 5.176, -7.524], [-3.277, 3.2, -7.444], [-9.698, 5.213, -7.384], [-9.699, 3.24, -7.416], [-3.252, 5.173, -7.371], [-4.902, 0.594, -6.553], [-8.044, 0.617, -6.554], [-1.627, 0.619, -6.527], [-8.054, 2.597, -6.536], [-1.619, 2.598, -6.512], [-4.909, 2.57, -6.522], [-4.864, -0.003, -4.646], [-4.863, 3.241, -4.695], [-1.62, -0.001, -4.632], [-1.621, 3.25, -4.675], [-8.091, 0.003, -4.651], [-8.09, 3.246, -4.697], [-6.478, 2.62, -3.74], [-6.478, 0.64, -3.74], [-3.239, 2.62, -3.74], [-3.239, 0.64, -3.74], [0.0, 2.62, -3.74], [0.0, 0.64, -3.74], [-3.239, 0.008, -1.87], [-3.239, 3.253, -1.87], [0.0, 0.008, -1.87], [0.0, 3.253, -1.87], [-6.478, 0.008, -1.87], [-6.478, 3.253, -1.87], [-4.858, 2.62, -0.935], [-4.858, 0.64, -0.935], [-1.619, 2.62, -0.935], [-1.619, 0.64, -0.935], [-8.097, 2.62, -0.935], [-8.097, 0.64, -0.935], [-1.619, 0.008, 0.935], [-1.619, 3.253, 0.935], [-8.097, 0.008, 0.935], [-8.097, 3.253, 0.935], [-4.858, 0.008, 0.935], [-4.858, 3.253, 0.935], [-3.239, 2.62, 1.87], [-3.239, 0.64, 1.87], [0.0, 2.62, 1.87], [0.0, 0.64, 1.87], [-6.478, 2.62, 1.87], [-6.478, 0.64, 1.87], [0.0, 0.008, 3.74], [0.0, 3.253, 3.74], [-6.478, 0.008, 3.74], [-6.478, 3.253, 3.74], [-3.239, 0.008, 3.74], [-3.239, 3.253, 3.74], [-1.63, 2.624, 4.672], [-1.628, 0.643, 4.668], [-8.091, 2.621, 4.658], [-8.091, 0.646, 4.648], [-4.854, 2.623, 4.669], [-4.857, 0.642, 4.67], [-8.036, 5.207, 6.478], [-4.83, 5.214, 6.506], [-1.698, 5.222, 6.512], [-4.83, 3.237, 6.562], [-8.057, 3.227, 6.565], [-1.683, 3.238, 6.579], [-9.712, 0.632, 7.287], [-0.016, 2.595, 7.362], [-6.446, 0.609, 7.45], [-6.424, 2.588, 7.493], [-3.27, 0.618, 7.534], [-3.276, 2.604, 7.588], [-9.677, 5.16, 9.063], [-6.338, 5.16, 9.276], [-0.019, 3.21, 9.291], [-3.353, 5.194, 9.398], [-6.347, 3.186, 9.404], [-3.32, 3.208, 9.527], [-1.578, 0.647, 9.954], [-8.071, 0.593, 9.982], [-8.054, 2.573, 10.035], [-1.631, 2.609, 10.202], [-4.902, 0.583, 10.416], [-4.88, 2.585, 10.754], [-1.048, 0.202, 11.668], [-8.124, 0.172, 11.806], [-8.225, 2.958, 11.978], [-5.045, 5.136, 12.317], [-1.424, 2.591, 12.402], [-3.032, 0.104, 12.549], [-7.156, 3.38, 13.4], [-9.406, 2.435, 13.48], [-4.739, 2.673, 13.475], [-2.358, 3.855, 13.474], [-2.295, 1.364, 13.767], [-9.634, 5.073, 13.781], [-6.897, 0.74, 13.916], [-7.987, 2.558, 15.739], [-5.661, 4.063, 15.817], [-3.126, 2.69, 15.761], [-3.175, 0.056, 15.861], [-0.744, 1.304, 15.873], [-5.373, 1.416, 15.802], [-0.814, 3.808, 15.847], [-8.148, 5.074, 15.956], [-7.201, 3.866, 18.046], [-4.723, 5.251, 18.081], [-9.61, 2.577, 18.059], [-2.317, 1.296, 18.091], [-7.166, 1.272, 18.018], [-4.778, 2.652, 18.033], [-9.634, 5.203, 18.066], [-2.337, 3.917, 18.047], [-6.431, 2.642, 20.264], [-3.92, 4.048, 20.274], [-8.831, 1.339, 20.268], [-1.553, 5.304, 20.314], [-6.379, 5.245, 20.28], [-3.988, 1.409, 20.312], [-8.823, 3.952, 20.256], [-1.524, 2.676, 20.272]]}, "structure_relaxed_in_r2scan": {"lattice_angstrom": [[0.0, 5.226, 0.0], [-9.716, 0.0, 0.0], [-1.136, -0.994, 38.424]], "species": ["V", "V", "V", "V", "Pt", "Pt", "Pt", "Pt", "Pt", "Pt", "Pt", "Pt", "Zn", "V", "V", "Zn", "V", "O", "O", "O", "Zn", "O", "Zn", "O", "Zn", "Zn", "O", "O", "Zn", "O", "O", "Zn", "Zn", "O", "Zn", "O", "Zn", "O", "Zn", "O", "O", "O", "Zn", "Zn", "Zn", "Zn", "O", "Zn", "O", "Zn", "O", "Zn", "O", "Zn", "O", "Zn", "O", "Zn", "O", "Zn", "O", "Zn", "O", "Zn", "O", "Zn", "O", "Zn", "O", "Zn", "O", "Zn", "O", "Zn", "O", "Zn", "O", "Zn", "O", "Zn", "O", "Zn", "O", "Zn", "O", "Zn", "O", "Zn", "O", "Zn", "O", "Zn", "O", "Zn", "Zn", "Zn", "O", "O", "O", "O", "Zn", "O", "Zn", "O", "Zn", "Zn", "Zn", "O", "Zn", "O", "O", "O", "O", "Zn", "Zn", "O", "Zn", "Zn", "Zn", "O", "Zn", "O", "O", "V", "V", "Pt", "V", "V", "Pt", "Pt", "Pt", "Pt", "V", "Pt", "Pt", "V", "V", "V", "V", "V", "V", "V", "Pt", "Pt", "Pt", "Pt", "V", "V", "V", "V", "Pt", "Pt", "Pt", "Pt"], "cartesian_positions_angstrom": [[-1.808, 3.8, -16.093], [-4.54, 2.22, -15.943], [-9.241, 4.955, -15.978], [-6.791, 0.992, -15.96], [-6.774, 3.613, -15.974], [-4.206, 4.835, -15.978], [-9.144, 2.243, -15.952], [-1.953, 1.141, -15.779], [-3.175, 2.981, -13.931], [-0.462, 3.679, -13.913], [-7.765, 5.012, -13.792], [-6.437, 2.276, -13.697], [-5.29, 4.678, -13.691], [-2.549, 0.24, -13.428], [-0.29, 1.069, -13.402], [-8.356, 2.872, -12.188], [-4.693, 2.191, -12.203], [-4.237, 0.486, -12.096], [-8.653, 0.788, -12.069], [-1.558, 0.818, -11.949], [-1.668, 2.902, -11.901], [-4.81, 3.057, -10.521], [-8.171, 0.035, -10.336], [-8.135, 3.285, -10.265], [-4.81, 5.053, -10.289], [-1.59, 0.047, -10.135], [-1.661, 3.3, -10.038], [-6.442, 0.548, -9.482], [-6.52, 2.533, -9.465], [-3.291, 0.562, -9.283], [-9.696, 0.663, -9.239], [-9.688, 2.63, -9.256], [-3.27, 2.519, -9.253], [-6.46, 3.195, -7.603], [-6.48, 5.185, -7.55], [-3.279, 3.205, -7.441], [-9.704, 5.217, -7.393], [-9.706, 3.246, -7.399], [-3.253, 5.181, -7.398], [-4.902, 0.598, -6.552], [-8.043, 0.62, -6.552], [-1.634, 0.622, -6.519], [-8.053, 2.601, -6.546], [-1.627, 2.6, -6.515], [-4.91, 2.574, -6.528], [-4.864, -0.001, -4.662], [-4.864, 3.242, -4.686], [-1.62, -0.001, -4.643], [-1.622, 3.249, -4.665], [-8.09, 0.003, -4.666], [-8.089, 3.246, -4.689], [-6.478, 2.62, -3.74], [-6.478, 0.64, -3.74], [-3.239, 2.62, -3.74], [-3.239, 0.64, -3.74], [0.0, 2.62, -3.74], [0.0, 0.64, -3.74], [-3.239, 0.008, -1.87], [-3.239, 3.253, -1.87], [0.0, 0.008, -1.87], [0.0, 3.253, -1.87], [-6.478, 0.008, -1.87], [-6.478, 3.253, -1.87], [-4.858, 2.62, -0.935], [-4.858, 0.64, -0.935], [-1.619, 2.62, -0.935], [-1.619, 0.64, -0.935], [-8.097, 2.62, -0.935], [-8.097, 0.64, -0.935], [-1.619, 0.008, 0.935], [-1.619, 3.253, 0.935], [-8.097, 0.008, 0.935], [-8.097, 3.253, 0.935], [-4.858, 0.008, 0.935], [-4.858, 3.253, 0.935], [-3.239, 2.62, 1.87], [-3.239, 0.64, 1.87], [0.0, 2.62, 1.87], [0.0, 0.64, 1.87], [-6.478, 2.62, 1.87], [-6.478, 0.64, 1.87], [0.0, 0.008, 3.74], [0.0, 3.253, 3.74], [-6.478, 0.008, 3.74], [-6.478, 3.253, 3.74], [-3.239, 0.008, 3.74], [-3.239, 3.253, 3.74], [-1.63, 2.625, 4.685], [-1.628, 0.646, 4.658], [-8.091, 2.623, 4.675], [-8.09, 0.648, 4.639], [-4.854, 2.624, 4.684], [-4.856, 0.643, 4.661], [-8.036, 5.221, 6.489], [-4.831, 5.226, 6.518], [-1.694, 5.235, 6.522], [-4.833, 3.249, 6.556], [-8.055, 3.241, 6.56], [-1.685, 3.251, 6.569], [-9.71, 0.651, 7.28], [-0.017, 2.614, 7.378], [-6.445, 0.63, 7.444], [-6.422, 2.607, 7.521], [-3.268, 0.641, 7.521], [-3.28, 2.625, 7.607], [-9.683, 5.203, 9.081], [-6.34, 5.199, 9.298], [-0.026, 3.252, 9.274], [-3.348, 5.24, 9.417], [-6.359, 3.226, 9.404], [-3.323, 3.255, 9.512], [-1.576, 0.705, 9.96], [-8.075, 0.631, 9.99], [-8.063, 2.61, 10.049], [-1.636, 2.672, 10.219], [-4.898, 0.645, 10.409], [-4.892, 2.63, 10.786], [-1.035, 0.339, 11.702], [-8.146, 0.197, 11.832], [-8.282, 2.982, 11.971], [-5.063, 5.15, 12.31], [-1.455, 2.651, 12.362], [-2.999, 0.18, 12.54], [-7.217, 3.372, 13.401], [-9.437, 2.414, 13.486], [-4.77, 2.709, 13.474], [-2.447, 3.872, 13.404], [-2.315, 1.434, 13.844], [-9.667, 5.075, 13.815], [-6.927, 0.72, 13.949], [-8.006, 2.518, 15.763], [-5.705, 4.028, 15.826], [-3.18, 2.652, 15.782], [-3.178, -0.003, 15.854], [-0.768, 1.277, 15.919], [-5.344, 1.397, 15.745], [-0.86, 3.76, 15.79], [-8.176, 5.035, 15.976], [-7.179, 3.847, 18.044], [-4.726, 5.182, 18.069], [-9.571, 2.551, 18.057], [-2.319, 1.249, 18.069], [-7.172, 1.25, 18.053], [-4.777, 2.596, 18.017], [-9.628, 5.17, 18.085], [-2.332, 3.872, 18.061], [-6.379, 2.601, 20.28], [-3.882, 4.012, 20.234], [-8.776, 1.32, 20.26], [-1.498, 5.269, 20.316], [-6.316, 5.198, 20.267], [-3.93, 1.364, 20.276], [-8.769, 3.924, 20.258], [-1.471, 2.647, 20.258]]}}], "notes_on_the_results": {"notes": ["at electron barriers under 0.37 eV the Fermi level is inside r²SCAN's own conduction band, whose electrons may hold the barrier up", "in 1 of its 3 cells the two crystals have mixed, so the interface isn't abrupt: the barrier there is that of the mixed layer found, and not of the contact's own crystal and face, and the interface energy includes the heat of that reaction, as far as this thin cell and short search let it go", "the search could add or remove atoms at the chemical potentials given, as if from a reservoir, and the interface energy includes what that gained; had the two crystals been their only source, with pure elements left over, the same cells would give 1.38 J/m², or less if those elements reacted in turn"]}, "run_times": ["structure search with the learned potential PET-MAD, 4 runs (145 to 217 atoms): 538 to 1,114 s each on 16 vCPUs (AMD EPYC, Intel Xeon).", "r²SCAN relaxation in our DFT code, 3 runs (145 to 154 atoms): 267 to 624 s each on 16 vCPUs (AMD EPYC).", "r²SCAN single point in our DFT code (145 atoms): 878 s on 16 vCPUs (AMD EPYC).", "r²SCAN single point in our DFT code, 2 runs (149 to 154 atoms): 168 to 266 s each on 16 vCPUs (AMD EPYC)."]}